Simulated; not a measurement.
{"formula": "C12H10Cl2HgN2O4", "space_group": "P-1", "property": "Seebeck coefficient against doping and temperature", "of": {"carriers": "electrons"}, "method": {"name": "Boltzmann equation at a constant relaxation time, on HSE06's bands with spin–orbit coupling, as our own script fitted them to its levels and r²SCAN's", "program": "The DFT code and BoltzTraP2 26.3.1", "known_error": "In our only tests with gaps over 1 eV in r²SCAN, on three oxides and TiCoSb, whose gaps reach 2.2 eV, it fell short of all 14 measured coefficients, typically by a third. Our checks add no k-points between the lines that a note describes, so a value can occasionally be off by several times what they show, above all where many bands cross near an edge, as in a supercell."}, "notes": ["Each mass is that of one parabolic band with as many electrons and the same conductivity or Seebeck coefficient.", "While one sign of carrier conducts, the coefficient depends on how the relaxation time changes with energy, and not on its length. The second set of values has scattering in proportion to the density of states, which in doped crystals missed measurements by more, nearly always falling short, and sometimes had the wrong sign.", "The highest power factor is sought among the dopings of 10¹⁷ to 10²¹ per cm³ that give the coefficient the carriers' own sign, and leave the Fermi level within 0.5 eV of the gap.", "Doping only moves the Fermi level in the static crystal's bands, which is crude at 10²¹ per cm³. Phonon drag and polarons are left out, and whether the crystal can be so doped or so heated isn't calculated.", "The remaining notes are on the crystal's structure and ground state.", "The gap in r²SCAN+rVV10 is typically 20 to 30% too narrow, by our tests."], "caution": "Some of these results are doubtful; see the notes after them.", "structure": {"cell": {"a": 3.726, "b": 6.483, "c": 14.311, "alpha": 98.81, "beta": 96.02, "gamma": 96.58}, "sites": [["N", "2i", 0.063, 0.22, 0.1547], ["H", "2i", 0.0647, 0.5219, 0.4089], ["H", "2i", 0.1355, 0.5282, 0.8958], ["H", "2i", 0.1411, 0.3217, 0.7345], ["H", "2i", 0.2606, -0.0189, 0.2154], ["H", "2i", 0.388, 0.1484, 0.536], ["Hg", "1a", 0, 0, 0], ["C", "2i", 0.0641, 0.4381, 0.3373], ["C", "2i", 0.0455, 0.5891, 0.8322], ["C", "2i", 0.0484, 0.475, 0.7417], ["C", "2i", 0.1728, 0.1354, 0.2299], ["C", "2i", 0.1786, 0.2391, 0.3228], ["C", "2i", 0.3113, 0.1338, 0.4012], ["O", "2i", 0.2777, 0.2293, 0.4871], ["O", "2i", 0.4463, 0.9683, 0.386], ["Cl", "2i", 0.4667, 0.7672, 0.0681]], "relaxed_in": "r²SCAN+rVV10", "starting_structure": "a measured one from the Crystallography Open Database"}, "values": {"net_doping_per_cm3": [1e+18, 1e+19, 1e+20, 1e+21], "seebeck_coefficient_microvolt_per_K": {"300 K": [-649, -451, -253, -77], "600 K": [-722, -524, -327, -142], "900 K": [-761, -563, -365, -171]}, "seebeck_coefficient_with_scattering_by_density_of_states_microvolt_per_K": {"300 K": [-634, -435, -236, -42], "600 K": [-689, -490, -292, -101], "900 K": [-729, -531, -333, -141]}, "seebeck_coefficient_by_axis_microvolt_per_K": {"best conducting": {"300 K": [-648, -450, -252, -77], "600 K": [-722, -524, -327, -144], "900 K": [-763, -564, -366, -173]}, "second": {"300 K": [-651, -452, -255, -77], "600 K": [-722, -524, -326, -139], "900 K": [-760, -561, -363, -168]}, "third": {"300 K": [-621, -423, null, null], "600 K": [null, null, null, null], "900 K": [null, null, null, null]}}, "conductivity_over_relaxation_time_1e18_per_ohm_m_s": {"300 K": [0.0052, 0.052, 0.52, 4.4], "600 K": [0.0044, 0.044, 0.43, 3.8], "900 K": [0.0037, 0.037, 0.36, 3.3]}, "conductivity_over_relaxation_time_by_axis_1e18_per_ohm_m_s": {"best conducting": {"300 K": [0.0086, 0.086, 0.85, 7.1], "600 K": [0.0072, 0.072, 0.71, 6.3], "900 K": [0.006, 0.06, 0.6, 5.4]}, "second": {"300 K": [0.0069, 0.069, 0.68, 5.9], "600 K": [0.0059, 0.059, 0.58, 5.1], "900 K": [0.0049, 0.049, 0.48, 4.4]}, "third": {"300 K": [0.00018, 0.0018, null, null], "600 K": [null, null, null, null], "900 K": [null, null, null, null]}}, "fermi_level_above_the_conduction_band_bottom_eV": {"300 K": [-0.14, -0.08, -0.02, 0.09], "600 K": [-0.33, -0.21, -0.09, 0.06], "900 K": [-0.54, -0.36, -0.18, 0.03]}, "conductivity_mass_in_electron_masses": {"300 K": [5.4, 5.4, 5.5, 6.5], "600 K": [6.4, 6.4, 6.5, 7.4], "900 K": [7.7, 7.7, 7.7, 8.6]}, "seebeck_mass_in_electron_masses": {"300 K": [3.3, 3.3, 3.2, 2.7], "600 K": [2.9, 2.9, 2.9, 2.8], "900 K": [2.7, 2.7, 2.6, 2.5]}, "highest_power_factor_over_relaxation_time_1e10_W_per_m_K2_s": {"300 K": 3.9, "600 K": 7.8, "900 K": 9.7}, "doping_at_that_power_factor_per_cm3": {"300 K": 3e+20, "600 K": 7e+20, "900 K": 9e+20}, "seebeck_coefficient_at_that_power_factor_microvolt_per_K": {"300 K": -172, "600 K": -167, "900 K": -184}, "gap_of_these_bands_eV": 3.32}, "ground_state": {"method": "r²SCAN+rVV10", "program": "dft", "energy_above_hull_meV_per_atom": 214, "magnetic_order": "none"}, "notes_on_the_results": {"notes": ["The electrons are so heavy that they may hop rather than move in bands, which the calculation assumes.", "The bands are r²SCAN's, corrected by a fit to HSE06's own levels at 40 k-points. Near the edges the fit misses a point that is left out of it by about 4 meV, on average.", "The bands have a gap of 3.32 eV, against a gap of 2.40 eV in r²SCAN with spin–orbit coupling.", "The sums count the calculated bands' states within 1.2 eV of the band edges, with BoltzTraP2's limit on the Fermi function's argument (fd._FD_XMAX) set to 60. For the second set, our script finds the mean squared velocity at each energy in bins of 0.005 meV, on up to eight randomly shifted k-meshes.", "BoltzTraP2 interpolated the bands from 987 k-points that symmetry leaves distinct, and misses further points near the edges by about 1 meV. The crystal's lattice planes lie up to 14.0 Å apart, so each k-point near a band edge was put on a line of 16 across the zone, at right angles to those planes. As a check, the sums were repeated with lines of half as many, and with a Fourier series that is smoother from one line to the next, each time with other random shifts. That changes the given tables of Seebeck coefficients and conductivities by 5% or less, with a coefficient's size taken as at least 86 μV/K and at most 500. Any that it changes by over 5%, or doesn't give, is null, as is an axis's coefficient wherever its conductivity is. So is any mass or power factor that rests on one, or itself changes by over 10%, or whose best doping isn't settled. The values along an axis are null wherever it conducts under 2% as well as the best, since the fit's errors of a few meV can exceed the bands' own dispersion along it.", "The values without an axis are for grains of all orientations side by side. In so low a symmetry the axes are the conductivity's principal ones, which are found anew at each doping and temperature. It can conduct under 5% as well along the third as it does at best, so the coefficient there is of little use.", "The remaining notes are on the crystal's structure and ground state.", "Its volume ends 7% smaller than in the measured structure from which it began. The calculation leaves out thermal and zero-point expansion."]}, "run_times": {"this_property": ["r²SCAN single point, 2 runs (31 atoms): 7 s (30 k-points) and 15 s (140 k-points) on 16 vCPUs (AMD EPYC).", "r²SCAN single point with band energies, 2 runs (31 atoms, 30 k-points): 8 s (bands at 14 k-points) and 18 s (bands at 149 k-points) on 16 vCPUs (AMD EPYC).", "r²SCAN+SOC single point with band energies, 4 runs (31 atoms, 30 k-points): from 52 s (bands at 10 k-points) to 1.9 min (bands at 71 k-points) on 16 vCPUs (Intel Xeon), summing to 5.1 min.", "Gaussian-process model of a hybrid's correction to the bands, 3 runs: 1 s each on 4 vCPUs (Intel Xeon), summing to 3 s.", "HSE06+SOC single point with band energies, 2 runs (31 atoms, 18 k-points, light settings): 91 s (bands at 12 k-points) and 2.1 min (bands at 18 k-points) on 32 vCPUs (Intel Xeon).", "r²SCAN+SOC single point with band energies, 7 runs (31 atoms, 30 k-points, bands at 116 k-points): 50 s to 4.7 min each on 16 vCPUs (Intel Xeon), summing to 18 min.", "BoltzTraP2, band interpolation and Boltzmann transport, 3 runs (31 atoms, 8 bands): from 14 s (495 irreducible k-points) to 52 s (987 irreducible k-points) on 4 vCPUs (AMD EPYC), summing to 1.8 min.", "Together these used 8.5 vCPU-hours."]}}